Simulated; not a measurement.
{"formula": "IrP2", "space_group": "P2_1/c", "property": "point defect", "of": {"defect": "N on P's site", "site": ["P", "4e", 0.1654, 0.1235, 0.8119]}, "method": {"name": "r²SCAN supercell at one k-point, searched from several starting structures in PBEsol, corrected for its size, and set against HSE06's band edges", "program": "VASP 6.6.1, with our DFT code for the band edges and the permittivity, and pydefect 0.10.1 for the correction"}, "notes": ["N₂ is taken as no richer than at 1000 K and 1 bar, and all else is at 0 K.", "An electron that might trap itself beside it wasn't sought. Only the nearest neighbours are listed, so longer bonds may be left out."], "caution": "Some of these results are doubtful; see the notes after them.", "values": {"host_band_gap_eV": 1.17, "stable_charges": [0], "transition_levels": [], "formation_energy_with_fermi_level_at_valence_band_top_eV": {"0": 2.48, "-1": 3.77, "-2": 5.14}, "formation_energy_with_fermi_level_in_mid_gap_eV": 2.48, "growth_for_these_energies": {"favours_the_defect": "most", "chemical_potentials_from_elements_at_0_K_eV": {"N": -1.03, "P": -1.18}, "in_equilibrium_with": ["N₂ gas at 1000 K and 1 bar", "solid Ir₂P from the Materials Project"]}}, "structure": {"cell": {"a": 5.771, "b": 5.806, "c": 5.87, "beta": 111.32}, "sites": [["Ir", "4e", 0.2278, 0.0011, 0.2085], ["P", "4e", 0.1654, 0.1235, 0.8119], ["P", "4e", 0.3422, 0.6183, 0.1298]], "relaxed_in": "r²SCAN", "starting_structure": "a calculated one from the Materials Project"}, "ground_state": {"method": "r²SCAN", "program": "our DFT code", "energy_above_hull_meV_per_atom": 0, "magnetic_order": "none"}, "notes_on_the_results": {"notes": ["Charges from +2 to −2 were calculated, in a supercell of 72 atoms whose images lie 11.0 Å apart. There, at one mean-value k-point, away from Γ, VASP relaxed 18 defect structures with PBEsol, and then, with r²SCAN, the best at each charge that the defect held. A relaxation stops, often at its first step in the second functional, once it is predicted to gain under 4 meV more in the first or 8 meV in the second, and that gain is counted. One that runs out of steps may have up to 50 meV left. The size correction (after Kumagai and Oba) uses a static permittivity of 20 to 22 by axis. Of two sites it is on the one that is lowest at a charge of 0, by 0.22 eV in PBEsol. Its other charges were started only there, and on another site its levels may differ.", "Aligned by the mean electrostatic potential, HSE06's valence-band top lies 0.28 eV below r²SCAN's, and its conduction-band bottom 0.14 eV above r²SCAN's, whose gap is 0.75 eV with the supercell's settings. These values leave out spin–orbit coupling, which hardly changes the ground state's gap. Unless it is said below, a deep level stays put while those edges move, so its depth changes by that edge's shift.", "The defect is neutral at every Fermi level, with no level in the gap. No negative state was found to be stable in the gap (though the crossing (0/−1) lies only 0.12 eV inside the conduction band).", "At a charge of 0, it has 1 P at 1.85 Å and 3 Ir at 2.22 to 2.36 Å, where P had 1 P at 2.22 Å and 3 Ir at 2.33 Å.", "With the Fermi level at the valence-band top, the formation energy is 4.85 eV at a charge of +2. By these runs that charge is never stable, and in a larger cell the defect may not keep it.", "The remaining notes are on the crystal's structure and ground state.", "At its size, the gap in r²SCAN is typically 20 to 40% too narrow, by our tests, and can be under half the real one."], "on_the_method": {"known_error": "This sort of defect wasn't checked systematically, but donors' levels deeper than 0.1 eV were 0.4 eV from measured ones on average, and anion vacancies' 0.6 eV; formation energies were 0.5 eV off for Schottky and Frenkel pairs, nearly all in halides, and a like calculation of neutral oxygen vacancies was 0.8 eV off."}}, "run_times": {"this_property": ["Our DFT code, r²SCAN single point (12 atoms, 48 k-points): 7 s on 4 vCPUs (AMD EPYC).", "Our DFT code, HSE06 single point with band energies (12 atoms, 80 k-points, bands at 5 k-points): 1.7 min on 16 vCPUs (AMD EPYC).", "Our DFT code, r²SCAN single point with band energies (12 atoms, 96 k-points, bands at 4 k-points): 13 s on 4 vCPUs (AMD EPYC).", "Our DFT code, r²SCAN DFPT Γ-point phonons, permittivity and Born charges with their ground state (12 atoms, 80 k-points, further k-points of its own for the field's response): 34 s on 16 vCPUs (AMD EPYC).", "pydefect, finite-size charge corrections, 17 runs: 1 to 2 s each on 4 vCPUs (AMD EPYC), summing to 31 s.", "Its runs, timed or not, include those on the perfect crystal, and any on an element, but not those behind its hull of competing phases."]}}